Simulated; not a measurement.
{"formula": "LiTl3V2Cl9", "space_group": "C2/m", "property": "relaxed structure and formation energy", "method": {"name": "r²SCAN+U (U = 1 eV on V)", "program": "our DFT code", "known_error": "On oxides and halides with a U in our tests, it missed measured formation enthalpies by 0.03 eV per atom and volumes by 1% on average. Its competing phases and elements may have used any of our builds. Put on one zero, their energies agreed within 0.13 meV per atom in nine of ten, but about one magnetic run in fifty ended in another state."}, "notes": ["A learned potential took the relaxation's first steps, and DFT finished it. No distortion of lower symmetry was looked for, except any that an order of spins or orbitals brings, so the crystal may be unstable against one.", "The values with spin–orbit coupling rest on a further run, with no atom moved and the spins started along c. All the others leave it out. In our tests on six compounds, our DFT code and VASP differed by 0.01 eV per atom on average in the coupling's effect on the formation energy.", "The hull is built from a list of measured and predicted phases of these elements, in the same method. Most of those were relaxed by a learned potential and then loosely by DFT, which in a few left the potential's cell as it was.", "The energies of the metals with a U, and of O₂, F₂ and Cl₂, each have a shift that is fitted to measured formation enthalpies.", "A label such as Tl1 counts that element's sites, in the structure's order.", "The formation energy is relative to bcc Li, hcp Tl, V's fitted energy and Cl₂'s fitted energy.", "Our list of phases has no other structure of this formula, so none was compared.", "Its gap is called direct or indirect in the zone of the magnetic cell, which is twice as large as the crystal's primitive cell and folds its bands.", "In our tests on five chlorides and bromides, the gap in r²SCAN with a U was up to 1.5 eV too narrow.", "r²SCAN+U can choose the wrong magnetic order, or give one to a crystal that really has none.", "With a U, an order of the d orbitals can distort a crystal far more than it really does."], "caution": "Some of these results are doubtful; see the notes after them.", "structure": {"cell": {"a": 12.031, "b": 7.026, "c": 8.573, "beta": 90.64}, "sites": [["Li", "2a", 0, 0, 0], ["Tl", "2c", 0, 0, 0.5], ["Tl", "4i", 0.3319, 0, 0.8537], ["V", "4i", 0.3348, 0, 0.3319], ["Cl", "2d", 0, 0.5, 0.5], ["Cl", "4f", 0.25, 0.25, 0.5], ["Cl", "4i", 0.1701, 0, 0.1748], ["Cl", "8j", 0.0853, 0.2554, 0.8274]], "relaxed_in": "r²SCAN+U (U = 1 eV on V)", "before_relaxation": {"source": "a calculated one from the Alexandria database", "space_group": "P-3m1", "cell": {"a": 7.023, "c": 8.63}, "sites": [["Li", "1a", 0, 0, 0], ["Tl", "1b", 0, 0, 0.5], ["Tl", "2d", "1/3", "2/3", 0.1477], ["V", "2d", "1/3", "2/3", 0.6672], ["Cl", "3f", 0.5, 0, 0.5], ["Cl", "6i", 0.1716, 0.8284, 0.8249]]}}, "values": {"formation_energy_eV_per_atom": -1.467, "energy_above_hull_meV_per_atom": 27, "band_gap_eV": 0.19, "gap_is_direct": false, "least_direct_gap_eV": 0.2, "density_g_per_cm3": 4.77, "volume_Å3_per_atom": 24.15, "magnetic_order": "antiferromagnetic", "kind_of_order_is_decided_in_this_method": true, "net_moment_μB_per_formula_unit": 0.0, "formation_energy_with_spin_orbit_eV_per_atom": -1.428, "band_gap_with_spin_orbit_eV": 0.19, "dimensions_of_bonding": 3, "is_polar": false, "nearest_neighbours_Å": {"V–Cl": 2.38, "Li–Cl": 2.52, "Tl–Cl": 3.37}, "neighbours": {"Li": "6 Cl (2 at 2.52 and 4 at 2.55 Å) [LiCl₆ octahedron]", "Tl1 and Tl2": "12 Cl at 3.37 to 3.66 Å [TlCl₁₂ cuboctahedron]", "V": "6 Cl at 2.38 to 2.50 Å [VCl₆ octahedron]", "Cl1 and Cl2": "2 V at 2.44 to 2.50 Å (180° apart) and 4 Tl at 3.48 to 3.66 Å", "Cl3 and Cl4": "1 V at 2.38 to 2.40 Å, 1 Li at 2.52 to 2.55 Å and 4 Tl at 3.37 to 3.52 Å"}, "lowest_mixture_of_other_formulas": [{"formula": "LiTl2VCl6", "space_group": "C2/m", "share_of_atoms": 0.667, "formation_energy_eV_per_atom": -1.511, "structure_is_by_analogy": true}, {"formula": "TlVCl3", "space_group": "P6_3/mmc", "share_of_atoms": 0.333, "formation_energy_eV_per_atom": -1.458, "structure_is_from": "the Materials Project"}], "energy_above_that_mixture_meV_per_atom": 27}, "notes_on_the_results": {"notes": ["The crystal's relaxation began in space group P-3m1 with 15 atoms in the primitive cell, and didn't keep that symmetry.", "Through its 6 Cl, Li shares faces with 8 Tl, and corners with 6 V. Through its 12 Cl, Tl1 shares faces with 2 Li, 6 Tl and 6 V, and corners with 12 Tl. Through its 12 Cl, Tl2 shares faces with 3 Li, 6 Tl and 5 V, and corners with 12 Tl. Through its 6 Cl, V shares faces with 8 Tl, and corners with 3 Li and 3 V (V–Cl–V 180°).", "Against the structure on which the magnetic orders were first compared, the lowest one's relaxation strains the crystal by up to 1.3%.", "Occupations of the d shells' natural orbitals, out of 1 for each spin, with U = 1 eV on V: V, majority 0.99 × 2, 0.58, 0.21, 0.20 and minority 0.17, 0.16, 0.06, 0.05 × 2.", "The electrons with a U may settle in several states, and this is the lowest that a search found in this cell. The orbitals with a U have less symmetry than the starting structure, and the atoms were free to follow.", "Spin–orbit coupling changes the gap by at most a third, and on average narrows the direct gaps by under a third of the least one, so the bands are taken not to be inverted by it. Its band edges weren't searched for again with spin–orbit coupling, so its gap with that may be too wide."]}, "run_times": {"relaxation_and_ground_state": ["The learned potential PET-OMat, first guess at the structure, which DFT may not use (15 atoms): 11 s on 4 vCPUs (AMD EPYC).", "Our DFT code, r²SCAN+U single point, 2 runs (15 atoms, 36 k-points, spin-polarised): 43 s to 2.7 min each on 4 vCPUs (Intel Xeon).", "Our DFT code, r²SCAN+U search for the lowest filling of the orbitals, 3 runs (spin-polarised, light settings): from 1.8 min to 3.5 min (both of those: 15 atoms, 9 k-points) on 4 vCPUs (Intel Xeon), summing to 7.7 min.", "Our DFT code, r²SCAN+U single point, 5 runs (15 atoms): from 24 s (84 k-points, light settings) to 38 s (36 k-points, spin-polarised) on 4 vCPUs (Intel Xeon), summing to 2.5 min.", "Our DFT code, r²SCAN+U single point, 21 runs (spin-polarised, light settings): from 8 s (15 atoms, 128 k-points) to 3.2 min (30 atoms, 64 k-points) on 16 vCPUs, summing to 12 min.", "Our DFT code, r²SCAN+U relaxation, 8 runs (spin-polarised): from 27 s (15 atoms, 240 k-points, 2 steps) to 2.3 min (30 atoms, 144 k-points, 4 steps) on 16 vCPUs (Intel Xeon), summing to 9.9 min.", "Our DFT code, r²SCAN+U single point with band energies, 3 runs (30 atoms, spin-polarised): from 32 s (18 k-points, bands at 14 k-points) to 4.1 min (144 k-points, bands at 133 k-points) on 16 vCPUs (Intel Xeon), summing to 6.1 min.", "Our DFT code, r²SCAN+U+SOC single point with band energies (30 atoms, 18 k-points, bands at 14 k-points): 37 s on 16 vCPUs (AMD EPYC).", "Together these used 8.6 vCPU-hours."]}}